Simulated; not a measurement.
{"material": "amorphous SiO₂/largely crystalline HfO₂ with an oxide layer of Th, at 3.6×10¹⁴ cations/cm²", "family": "thinner and thicker dipole layers between amorphous silica and largely crystalline hafnia", "design": {"dopant": "Th", "codopant": null, "share": 50, "cations": 4}, "added_cations_1e14_per_cm2": {"Th": 3.63}, "method": "Learned potentials made this structure. NEP89 quenched the two films, and PET-MAD relaxed them, and then, with every mass set to 25 u, melted the middle of the stack at 5000 K, held it at 3200 K for 4.5 ps, cooled it to 1400 K in 9 ps and then to 100 K, and relaxed it. r²SCAN at 500 eV (PAW, Γ point, dipole correction) then relaxed it for up to 12 steps, towards 0.12 eV/Å. Atoms tagged 0 stayed where the potentials put them, and those tagged 2 moved as one body. The undoped stacks' and crystalline oxides' values were calculated beforehand in the DFT code, with the same PAW files. A threshold shift is the vacuum step of a blank, which is the same stack with a layer of HfO₂, less this stack's. The blank's layer has as many cations as this one. What HSE06 adds to the blank is taken from a blank with eight. No cell was tested for whether bonds still join the silica to the hafnia.", "check_against_measurements": "At this dose the method failed its check. With La, Al and Y, mean shifts from the blank were 0.165 V off, where predicting no shift gives 0.166, though the three came out in the measured order. From the stack with no layer, which wasn't the check's zero, they were 0.05 V off. The measured values were interpolated or scaled from other doses, and the other elements and quantities are unchecked at this one. No measured shift was compared for Th.", "limits": "There is no silicon channel, gate metal or fixed charge, and the layer was put at the interface by hand. The potentials have no explicit long-range electrostatics. PET-MAD's energies favour large dipoles more than r²SCAN's do, so it probably exaggerates differences between layers. The slab's free faces can set its gap. The melt's height is fixed by an assumed volume for each oxide, which the added thickness mostly repeats.", "note": "This is one small glass. Its step scatters from glass to glass by 0.6 to 1.2 V, depending on the layer, so only the mean of many is a prediction. A state's shares are as the DFT code divides it among the atoms, and another division would give other shares.", "zero_of_the_shifts": "The blank only adds HfO₂ to HfO₂, which should shift nothing, yet its vacuum step lies 0.21 ± 0.05 V from that of the stack with no layer, for an unknown cause. So the zero of these shifts is unsure by about that much, and those from the blank were mostly more negative than the measured ones.", "threshold_shift_of_all_cells_V": {"mean": -0.391, "standard_error": 0.071, "cells": 128, "mean_from_the_stack_with_no_layer": -0.178}, "r2SCAN": {"vacuum_step_hafnia_less_silica_eV": -0.744, "slab_gap_eV": 4.181, "highest_filled_state_shares": {"O": 0.95, "Si": 0.0, "Hf": 0.04, "Th": 0.0}, "lowest_empty_state_shares": {"O": 0.39, "Si": 0.0, "Hf": 0.56, "Th": 0.05}, "threshold_shift_V": -1.336, "largest_force_left_eV_per_angstrom": 0.096, "dopants": {"Th": {"effective_coordination_number": 4.98, "oxygen_bond_angstrom": 2.297, "share_of_its_oxygens_on_Si": 0.5, "share_of_its_oxygens_on_Hf": 0.6}}, "Si_O_Si_bridges": 42, "oxygens_on_one_Si": 12, "O_O_bonds": 0}, "structure_from_the_learned_potentials": {"cell_angstrom": [10.5, 10.5, 28.0], "elements": "O O O O O Si O Si O O O O Si O Si O Si O Si O O O O Si O Si Si Si O Si O O O Si O Si Si O Si Si O O Si O O Si O Si O O O O O O O Si Si O O O O Si O O O O O O Si O O Si O Hf O O O O Hf Hf O O Hf O O Hf O O Hf O Hf O O O O O Hf O Hf O O O O O O O Hf O O O Hf Hf Hf O O Hf O Hf Hf O O O Hf Hf Hf O O O O O O Hf Hf Hf O O Hf O O O O O O Hf O O Th O O O O Th O O Th Th", "tags": "000101110101011001100000000101101110000000101101110011000101111110111101122221211211221121212222121122221221211221121212221111222112111211111212111111111111", "positions_angstrom": [[1.98, 3.914, 7.862], [7.871, 2.614, 7.98], [5.545, 5.747, 6.484], [4.794, 7.915, 10.233], [4.013, 0.08, 5.904], [1.802, 1.89, 11.95], [6.104, 5.473, 10.167], [0.911, 4.917, 11.475], [9.98, 6.447, 5.102], [9.925, 5.058, 12.089], [4.756, 4.007, 8.252], [4.89, 3.85, 13.072], [0.583, 4.335, 8.592], [6.865, 9.338, 10.176], [3.932, 8.875, 11.266], [0.914, 9.46, 8.842], [7.845, 2.907, 6.365], [1.28, 1.52, 13.425], [1.98, 0.038, 9.457], [8.814, 4.104, 5.844], [8.344, 1.584, 5.53], [6.611, 7.559, 8.161], [1.002, 4.284, 5.448], [5.262, 9.753, 6.52], [1.362, 9.98, 6.328], [8.335, 0.04, 6.052], [10.143, 5.045, 5.943], [8.82, 1.067, 11.928], [5.351, 8.254, 5.896], [6.948, 1.419, 15.595], [6.855, 10.254, 15.682], [2.798, 0.661, 8.156], [7.434, 4.836, 12.541], [6.563, 9.716, 11.757], [3.445, 1.912, 12.056], [9.176, 7.733, 5.741], [5.084, 4.227, 6.682], [10.095, 8.07, 7.037], [2.203, 3.553, 6.274], [0.196, 9.522, 7.393], [6.27, 3.27, 6.114], [4.989, 9.603, 8.107], [4.445, 3.113, 11.703], [9.394, 0.018, 7.307], [8.876, 1.273, 10.272], [5.192, 4.237, 9.765], [2.123, 1.965, 5.969], [2.505, 6.875, 13.348], [7.279, 0.574, 12.189], [3.861, 4.394, 10.79], [6.756, 10.362, 6.391], [8.835, 9.25, 5.123], [1.358, 7.512, 14.274], [4.953, 9.959, 11.877], [10.26, 2.956, 8.764], [2.582, 0.539, 6.556], [6.294, 7.138, 6.614], [2.823, 9.57, 10.413], [7.734, 7.048, 5.933], [3.666, 6.084, 14.184], [8.373, 3.847, 10.248], [8.636, 4.105, 11.819], [9.043, 2.639, 12.461], [1.87, 5.941, 12.222], [1.427, 1.117, 10.547], [10.331, 5.324, 7.545], [5.61, 2.821, 10.578], [0.872, 5.209, 9.9], [8.794, 2.585, 9.317], [6.899, 2.242, 16.995], [3.7, 4.014, 5.866], [5.841, 8.611, 9.13], [8.287, 4.861, 18.637], [1.777, 7.399, 21.37], [5.274, 0.716, 22.898], [0.026, 1.03, 21.071], [5.273, 3.524, 22.836], [3.423, 1.771, 16.707], [8.777, 2.149, 21.365], [4.469, 10.446, 15.799], [9.769, 0.04, 12.691], [1.774, 0.717, 22.893], [3.443, 1.311, 18.607], [5.41, 1.597, 14.954], [5.278, 8.777, 22.844], [5.278, 7.4, 21.374], [9.67, 10.132, 18.509], [0.534, 8.622, 16.638], [3.527, 10.065, 22.469], [1.815, 7.566, 19.304], [0.028, 10.067, 22.467], [5.732, 4.856, 18.783], [3.526, 1.031, 21.078], [8.777, 5.964, 22.895], [5.272, 5.963, 22.898], [7.03, 8.808, 20.893], [10.48, 1.359, 18.256], [0.026, 6.283, 21.076], [7.109, 8.352, 14.878], [5.128, 7.31, 19.29], [1.775, 5.963, 22.891], [3.526, 6.284, 21.075], [1.773, 3.524, 22.83], [7.026, 6.284, 21.082], [1.998, 4.814, 18.779], [3.52, 3.553, 20.88], [0.024, 4.813, 22.46], [6.657, 7.171, 16.833], [0.026, 8.804, 20.89], [8.742, 7.497, 19.249], [10.489, 4.66, 18.744], [3.522, 4.813, 22.462], [5.275, 2.149, 21.369], [8.818, 2.234, 19.223], [0.194, 1.055, 16.225], [7.028, 10.066, 22.474], [4.545, 10.119, 17.805], [1.775, 2.148, 21.362], [7.068, 6.506, 18.674], [1.78, 8.775, 22.839], [8.775, 3.525, 22.834], [0.021, 3.554, 20.877], [3.783, 5.531, 18.64], [4.818, 6.667, 15.841], [0.018, 8.387, 18.59], [3.536, 7.181, 17.36], [7.024, 3.558, 20.883], [7.026, 1.034, 21.084], [8.778, 8.776, 22.847], [1.686, 4.012, 14.933], [4.255, 4.835, 16.666], [7.024, 4.814, 22.466], [7.012, 3.172, 18.734], [3.447, 8.68, 18.774], [8.23, 1.893, 14.812], [8.781, 0.718, 22.895], [10.422, 6.837, 15.66], [1.669, 2.112, 19.207], [5.216, 2.143, 19.252], [9.564, 5.171, 15.128], [2.131, 10.175, 18.655], [3.535, 8.807, 20.888], [9.063, 8.126, 14.965], [8.778, 7.403, 21.375], [6.868, 8.463, 12.778], [10.435, 6.337, 17.625], [0.612, 10.03, 14.65], [6.327, 6.476, 14.43], [2.758, 10.192, 14.928], [10.37, 3.333, 17.352], [4.957, 8.574, 15.208], [5.71, 6.052, 12.32], [1.362, 3.412, 11.708], [3.418, 7.924, 12.461], [10.142, 3.094, 14.958], [3.646, 3.355, 15.076]]}, "structure_after_r2SCAN": {"cell_angstrom": [10.5, 10.5, 28.0], "elements": "O O O O O Si O Si O O O O Si O Si O Si O Si O O O O Si O Si Si Si O Si O O O Si O Si Si O Si Si O O Si O O Si O Si O O O O O O O Si Si O O O O Si O O O O O O Si O O Si O Hf O O O O Hf Hf O O Hf O O Hf O O Hf O Hf O O O O O Hf O Hf O O O O O O O Hf O O O Hf Hf Hf O O Hf O Hf Hf O O O Hf Hf Hf O O O O O O Hf Hf Hf O O Hf O O O O O O Hf O O Th O O O O Th O O Th Th", "tags": "000101110101011001100000000101101110000000101101110011000101111110111101122221211211221121212222121122221221211221121212221111222112111211111212111111111111", "positions_angstrom": [[1.98, 3.914, 7.862], [7.871, 2.614, 7.98], [5.545, 5.747, 6.484], [4.804, 7.922, 10.214], [4.013, 0.08, 5.904], [1.777, 1.905, 11.925], [6.112, 5.466, 10.125], [0.901, 4.928, 11.435], [9.98, 6.447, 5.102], [9.926, 5.057, 12.072], [4.756, 4.007, 8.252], [4.873, 3.846, 13.043], [0.583, 4.335, 8.592], [6.883, 9.347, 10.147], [3.947, 8.894, 11.237], [0.914, 9.46, 8.842], [7.845, 2.907, 6.365], [1.244, 1.58, 13.402], [1.975, 0.04, 9.45], [8.814, 4.104, 5.844], [8.344, 1.584, 5.53], [6.611, 7.559, 8.161], [1.002, 4.284, 5.448], [5.262, 9.753, 6.52], [1.362, 9.98, 6.328], [8.335, 0.04, 6.052], [10.143, 5.045, 5.943], [8.816, 1.064, 11.868], [5.351, 8.254, 5.896], [6.836, 1.437, 15.413], [6.767, 10.277, 15.558], [2.798, 0.661, 8.156], [7.426, 4.784, 12.526], [6.572, 9.732, 11.725], [3.422, 1.918, 12.036], [9.176, 7.733, 5.741], [5.084, 4.227, 6.682], [10.095, 8.07, 7.037], [2.203, 3.553, 6.274], [0.196, 9.522, 7.393], [6.27, 3.27, 6.114], [4.989, 9.603, 8.107], [4.452, 3.096, 11.682], [9.394, 0.018, 7.307], [8.86, 1.262, 10.218], [5.204, 4.22, 9.756], [2.123, 1.965, 5.969], [2.489, 6.884, 13.256], [7.273, 0.602, 12.143], [3.873, 4.376, 10.764], [6.756, 10.362, 6.391], [8.835, 9.25, 5.123], [1.304, 7.496, 14.14], [4.963, 9.986, 11.83], [10.26, 2.956, 8.764], [2.582, 0.539, 6.556], [6.294, 7.138, 6.614], [2.827, 9.575, 10.392], [7.734, 7.048, 5.933], [3.632, 6.066, 14.071], [8.372, 3.865, 10.214], [8.634, 4.104, 11.786], [9.076, 2.632, 12.384], [1.895, 5.961, 12.106], [1.409, 1.113, 10.535], [10.331, 5.324, 7.545], [5.614, 2.794, 10.556], [0.844, 5.242, 9.87], [8.792, 2.592, 9.304], [6.767, 2.29, 16.793], [3.7, 4.014, 5.866], [5.85, 8.619, 9.121], [8.142, 4.854, 18.469], [1.63, 7.405, 21.182], [5.127, 0.722, 22.709], [-0.121, 1.036, 20.883], [5.126, 3.529, 22.647], [3.303, 1.771, 16.534], [8.63, 2.155, 21.177], [4.384, 10.445, 15.634], [9.774, 0.021, 12.584], [1.627, 0.722, 22.704], [3.307, 1.291, 18.426], [5.302, 1.594, 14.765], [5.131, 8.782, 22.656], [5.131, 7.406, 21.186], [9.508, 10.114, 18.284], [0.472, 8.6, 16.474], [3.38, 10.071, 22.281], [1.682, 7.543, 19.125], [-0.119, 10.073, 22.279], [5.583, 4.853, 18.643], [3.379, 1.037, 20.889], [8.63, 5.97, 22.707], [5.125, 5.969, 22.709], [6.884, 8.814, 20.704], [10.332, 1.346, 18.115], [-0.121, 6.289, 20.887], [7.065, 8.352, 14.846], [4.975, 7.313, 19.109], [1.628, 5.969, 22.702], [3.379, 6.289, 20.887], [1.626, 3.53, 22.642], [6.879, 6.29, 20.894], [1.853, 4.796, 18.624], [3.373, 3.559, 20.692], [-0.123, 4.818, 22.272], [6.574, 7.203, 16.716], [-0.121, 8.81, 20.701], [8.611, 7.489, 19.076], [10.344, 4.686, 18.61], [3.375, 4.819, 22.273], [5.128, 2.155, 21.18], [8.65, 2.212, 19.051], [0.093, 1.083, 16.086], [6.881, 10.072, 22.285], [4.39, 10.113, 17.644], [1.628, 2.154, 21.173], [6.934, 6.499, 18.545], [1.633, 8.78, 22.651], [8.628, 3.531, 22.646], [-0.126, 3.56, 20.688], [3.634, 5.521, 18.467], [4.747, 6.667, 15.726], [-0.11, 8.39, 18.409], [3.397, 7.174, 17.176], [6.877, 3.563, 20.694], [6.88, 1.04, 20.896], [8.631, 8.782, 22.659], [1.532, 4.193, 14.854], [4.138, 4.827, 16.518], [6.878, 4.82, 22.278], [6.862, 3.177, 18.55], [3.295, 8.665, 18.585], [8.136, 1.886, 14.643], [8.634, 0.723, 22.706], [10.362, 6.768, 15.505], [1.542, 2.09, 19.034], [5.07, 2.138, 19.064], [9.345, 5.19, 15.045], [1.959, 10.151, 18.471], [3.388, 8.813, 20.699], [9.014, 8.11, 14.857], [8.631, 7.408, 21.187], [6.862, 8.477, 12.733], [10.31, 6.348, 17.48], [0.534, 9.994, 14.573], [6.282, 6.481, 14.349], [2.704, 10.163, 14.75], [10.224, 3.337, 17.242], [4.883, 8.565, 15.095], [5.72, 6.052, 12.27], [1.372, 3.426, 11.634], [3.413, 7.956, 12.425], [10.03, 3.13, 14.892], [3.474, 3.37, 14.93]]}, "run_times": ["melt and quench of 2 cells with the learned potential PET-MAD, 64 runs (156 atoms): 2,173 to 4,870 s each on 4 vCPUs (AMD EPYC, Intel Xeon).", "r²SCAN relaxation, 128 runs (156 atoms): 116 to 802 s each on 16 vCPUs (AMD EPYC, Intel Xeon).", "HSE06 single point, 4 runs (156 atoms): 356 to 681 s each on 16 vCPUs (AMD EPYC, Intel Xeon)."]}